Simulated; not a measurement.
{"formula": "Mg5(BO3)3F", "space_group": "Pnma", "property": "point defect", "of": {"defect": "Al on Mg's site", "site": ["Mg", "4c", 0.0808, 0.25, 0.0027]}, "method": {"name": "r²SCAN supercell at one k-point, searched from several starting structures in PBEsol, corrected for its size, and set against HSE06's band edges", "program": "VASP 6.6.1, with our DFT code for the band edges and the permittivity, and pydefect 0.10.1 for the correction", "known_error": "Twenty donors' levels were 0.15 eV from measured ones on average, but the seven deeper than 0.1 eV were 0.4 off and the worst 1.4; formation energies were 0.5 eV off for Schottky and Frenkel pairs, nearly all in halides, and a like calculation of neutral oxygen vacancies was 0.8 eV off."}, "notes": ["The remaining notes are on the crystal's structure and ground state.", "The gap in r²SCAN is typically 20 to 30% too narrow, by our tests."], "caution": "Some of these results are doubtful; see the notes after them.", "values": {"host_band_gap_eV": 7.27, "stable_charges": null, "transition_levels": [{"charges": "+1/0", "above_valence_band_eV": null, "below_conduction_band_eV": null}, {"charges": "0/-1", "above_valence_band_eV": null, "below_conduction_band_eV": null}], "formation_energy_with_fermi_level_at_valence_band_top_eV": {"+1": -3.41, "0": null, "-1": 9.28}, "formation_energy_with_fermi_level_in_mid_gap_eV": 0.23, "growth_for_these_energies": {"favours_the_defect": "most", "chemical_potentials_from_elements_at_0_K_eV": {"Al": -1.74, "Mg": -1.7}, "in_equilibrium_with": ["solid Mg₃(BO₃)F₃ from the Materials Project", "solid B₆O from the Materials Project", "solid MgAl₂O₄ from the Materials Project", "solid MgAlBO₄ from the Materials Project"]}, "unpaired_electrons": {"+1": 0, "0": 1, "-1": 0}}, "structure": {"cell": {"a": 10.046, "b": 14.822, "c": 4.528}, "sites": [["Mg", "4c", 0.0808, 0.25, 0.0027], ["Mg", "8d", 0.1312, 0.0571, 0.4996], ["Mg", "8d", 0.1515, 0.6487, 0.4891], ["B", "4c", 0.2223, 0.25, 0.4538], ["B", "8d", 0.0743, 0.576, 0.0354], ["O", "4c", 0.2537, 0.25, 0.7486], ["O", "8d", 0.0079, 0.1352, 0.8112], ["O", "8d", 0.0542, 0.5546, 0.7431], ["O", "8d", 0.1845, 0.5455, 0.194], ["O", "8d", 0.2007, 0.171, 0.2975], ["F", "4c", 0.4427, 0.25, 0.1849]], "relaxed_in": "r²SCAN", "starting_structure": "a calculated one from the Materials Project"}, "ground_state": {"method": "r²SCAN", "program": "our DFT code", "energy_above_hull_meV_per_atom": 0, "magnetic_order": "none"}, "notes_on_the_results": {"notes": ["Charges from +1 to −1 were calculated, in a supercell of 144 atoms whose images lie 9.1 Å apart. There, at one mean-value k-point, away from Γ, VASP relaxed 14 defect structures with PBEsol, and then, with r²SCAN, the best at each charge that the defect held. A relaxation stops, often at its first step in the second functional, once it is predicted to gain under 4 meV more in the first or 8 meV in the second, and that gain is counted. One that runs out of steps may have up to 50 meV left. The size correction (after Kumagai and Oba) uses a static permittivity of 6.5 to 7.2 by axis. Of three sites it is on the one that is lowest at a charge of +1, by 0.01 and 0.11 eV in PBEsol. Its other charges were started only there, and on another site its levels may differ.", "Aligned by the mean electrostatic potential, HSE06's valence-band top lies 0.90 eV below r²SCAN's, and its conduction-band bottom 0.21 eV above r²SCAN's, whose gap is 6.15 eV with the supercell's settings. Unless it is said below, a deep level stays put while those edges move, so its depth changes by that edge's shift.", "The charges' crossing (+1/−1) lies 6.35 eV above the valence-band top.", "At a charge of +1, it has 1 F at 1.87 Å and 5 O at 1.88 to 2.00 Å, where Mg had 1 F at 1.98 Å and 5 O at 2.04 to 2.15 Å. At a charge of −1, it has 4 O at 1.89 to 2.20 Å, 1 F at 2.12 Å and 1 B at 2.29 Å, where Mg had 1 F at 1.98 Å and 5 O at 2.04 to 2.15 Å (of which 1 O is now 2.96 Å away), and lies 0.3 Å off the site, and one O atom has moved 1.0 Å away from the defect's site. At a charge of 0 the defect has the localised electron. 44% of its orbital is on one B, with 37% in all on three O and 8% on one F nearby. The B's 3 bonds to O, of 1.36 to 1.40 Å, lengthen by between 0.07 and 0.11 Å. The B moves 0.39 Å out of the plane of those three. Farther out, one F at 2.47 Å moves most, by 0.53 Å.", "The following capture's numbers are only for information, and aren't settled, since the energy of one of its two charges isn't. At a charge of 0 the defect can capture a hole from the valence-band top, which frees 5.62 eV. The atoms then move, by 2.9 amu^½ Å in mass-weighted distance, and give 2.77 eV to phonons, so the emission peaks at 2.85 eV. Of that relaxation, 0.37 eV is the correction for the cell's size, mostly for the ions' polarisation beyond it. The motion and its forces are only those within the cell. By the forces that set off that motion, the phonons' mean energy is 87 meV, and so the Huang–Rhys factor is 32. That makes the band 1.15 eV wide at half its height in the cold, and 1.19 eV at 300 K. The two states' parabolas cross 0.73 eV up, which is the classical barrier to capture without light. Any error in HSE06's gap passes into these energies.", "At a charge of 0 the electron is loosely trapped. In our tests such ones came out up to 1.1 eV deeper than in HSE06, so that charge's energy and levels aren't settled.", "These numbers aren't settled, and are only for information. The charges that came out stable are +1, 0 and −1. With the Fermi level at the valence-band top, the formation energy came out at 2.21 eV at a charge of 0. A localised carrier's energy is from an orbital of the distorted cell without it, and moves with its band edge from r²SCAN to HSE06. Counted from the valence-band top, the runs put the level (+1/0) at 5.62 eV and the level (0/−1) at 7.07 eV.", "F₂ and O₂ are taken as no richer than at 1000 K and 1 bar, and all else is at 0 K. With the Fermi level less than 3.41 eV above the valence-band top its energy is below zero, so it would form until it had pushed the Fermi level back.", "Only the nearest neighbours are listed, so longer bonds may be left out. HSE06 often makes so wide a gap too narrow, by a few tenths of an eV or, in the widest, by over 2 eV, so levels may lie further from one edge or both than is given, and one just inside the true gap may be missed. The edges' error also passes into the formation energies of charged states, and of those with a shallow or localised carrier."]}, "run_times": {"this_property": ["Our DFT code, r²SCAN single point (72 atoms, 16 k-points): 11 s on 16 vCPUs (AMD EPYC).", "Our DFT code, HSE06 single point with band energies (72 atoms, 8 k-points, bands at 1 k-point): 3.1 min on 32 vCPUs (AMD EPYC).", "Our DFT code, r²SCAN single point with band energies (72 atoms, 32 k-points, bands at 4 k-points): 20 s on 16 vCPUs (AMD EPYC).", "Our DFT code, r²SCAN DFPT Γ-point phonons, permittivity and Born charges with their ground state (72 atoms, 16 k-points, further k-points of its own for the field's response): 5.1 min on 16 vCPUs (AMD EPYC).", "pydefect, finite-size charge corrections, 21 runs: 2 to 12 s each on 4 vCPUs, summing to 84 s.", "Its runs, timed or not, include those on the perfect crystal, and any on an element, but not those behind its hull of competing phases."]}}